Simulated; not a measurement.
{"formula": "NbMnFeGe", "space_group": "F-43m", "property": "plasma frequency and Fermi velocity", "method": {"name": "r²SCAN", "program": "The DFT code and BoltzTraP2 26.3.1", "known_error": "In our tests on 28 metals, its plasma frequencies missed the measured ones by 13% in the median and were mostly too high, most of all in the magnets Fe and FeSn, at 1.7 and 2.6 times the measured."}, "notes": ["BoltzTraP2 interpolated the bands from 432 irreducible k-points. The sums over the Fermi surface are at 300 K, without spin–orbit coupling, averaged over magnetic domains. The plasma frequency is Drude's, unscreened. All electrons are taken to have one mean free path λ, which isn't calculated. Correlations that make electrons heavier are left out.", "These are the figures of the magnetic order that is given, and can change much with that order.", "The remaining notes are on the crystal's structure and ground state.", "r²SCAN puts the magnetic metals Cr, Fe and Co too low in energy beside many of their compounds, so one that has been made can seem unstable, most of all where that element is among its competing phases.", "r²SCAN can give a metal moments that are too large, or that the real one lacks, and can choose the wrong order."], "caution": "The crystal's structure or ground state is in some doubt; see the notes after the results.", "values": {"plasma_frequency_eV": 2.6, "rms_fermi_velocity_1e5_m_per_s": 3.14, "resistivity_times_mean_free_path_1e-16_ohm_m2": 24.0}, "structure": {"cell": {"a": 6.023}, "sites": [["Nb", "4a", 0, 0, 0], ["Mn", "4c", 0.25, 0.25, 0.25], ["Fe", "4d", 0.75, 0.75, 0.75], ["Ge", "4b", 0.5, 0.5, 0.5]], "relaxed_in": "r²SCAN", "starting_structure": "a calculated one from the Open Quantum Materials Database"}, "ground_state": {"method": "r²SCAN", "program": "dft", "energy_above_hull_meV_per_atom": 267, "magnetic_order": "antiferromagnetic"}, "notes_on_the_results": {"notes": ["On their own k-mesh, these sums have 0.36 states per eV and atom at the Fermi level.", "The remaining notes are on the crystal's structure and ground state.", "In its magnetic order, a distortion strains the crystal by up to 1.4%, which is averaged out in the structure that is given."]}, "run_times": {"this_property": ["r²SCAN single point with band energies, 5 runs (8 atoms, 2,048 k-points, spin-polarised): from 32 s (bands at 75 k-points) to 79 s (bands at 432 k-points) on 16 vCPUs, summing to 4.6 min.", "BoltzTraP2, band interpolation and Boltzmann transport, 3 runs (8 atoms): from 5 s (8 bands, 75 irreducible k-points) to 6 s (10 bands, 432 irreducible k-points) on 4 vCPUs (Intel Xeon), summing to 17 s.", "Together these used 74 vCPU-minutes."]}}